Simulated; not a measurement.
{"series": "The residual resistivity of MoSi2 (C11b) with vacancies on sites of Si", "what_changes": "their number", "about": "These values are gathered from the members' own records, and the series may have further members that aren't given here. A pair of members is compared in the methods that have both. The methods disagree on it if two put it in opposite orders, each by more than any stated margin, and it's otherwise too close to tell if one is within that margin. Signs are counted likewise. A percentage is null where the mean size is within the margin. Agreement between methods doesn't show that they're right.", "quantities": [{"quantity": "the residual resistivity, in µΩ·cm", "methods_and_checks": ["The Kubo–Greenwood formula on plane-wave DFT in VASP, with our own extrapolation from an added scattering rate η to none, in three random supercells of about 200 sites, with their atoms at rest after relaxations by a learned potential and then PBEsol. The cells' scatter leaves a value unsure by several per cent or more, in all the methods alike, so close members' order is unsure. We didn't calculate whether a crystal would hold so much disorder. We compared about 680 of our results with about 3 defects for each 100 sites, in PBEsol, with the dilute limit by another method and program, which they needn't match exactly. In hosts with ample carriers, about 530 defects with no spin gave a median of 0.99 times that limit, with four fifths between 0.78 and 1.22 times, and all between 0.3 and 2.5. Another 70 weak scatterers, whose limit is under 5 µΩ·cm, gave 0.8 to 2.3 times, and 34 that were run with spin 0.2 to 1.9. In semimetals and other hosts with few carriers, 46 gave 0.1 to 3.3 times. That leaves out the cases that we call unresolved and ten whose guests lay in another place, and no larger amount was compared. The functionals share these errors, so their spread is no bound on them. This method narrowly passed its lab check on crystals. r²SCAN (or PBEsol, for three with moments) was off by a factor of 1.32 on average, where our limit for passing is 1.35, against the measured residual resistivities of 21 crystals with 2 to 26% of vacancies or solutes. It gave 0.6 to 1.3 times the measured value, but 3.5 times for one nitride whose perfect crystal is unstable. It put in the right order all ten pairs that differ only in amount, and whose measured values differ by over 20%. None had interstitials or exchanged atoms, and none was of NiAl, TiN, Ru, Mo, Rh or Ir."], "members": [{"member": "3.2 for each 100 of all its sites, which is 5% of its Si sites", "note": "The perfect crystal has few or slow carriers, which so few k-points sample poorly, so with few or weak defects the value may be off severalfold.", "r²SCAN": 148.0, "PBEsol": 140.0, "LDA": 138.0}, {"member": "5.8 for each 100 of all its sites, which is 9% of its Si sites", "note": "The perfect crystal has few or slow carriers, which so few k-points sample poorly, so with few or weak defects the value may be off severalfold.", "r²SCAN": 200.0, "PBEsol": 186.0, "LDA": 184.0}, {"member": "12.2 for each 100 of all its sites, which is 18% of its Si sites", "note": "In r²SCAN, PBEsol and LDA the cells differ so much that the value is over 15% unsure. The perfect crystal has few or slow carriers, which so few k-points sample poorly, so with few or weak defects the value may be off severalfold. In the relaxation up to 13% of a cell's atoms on sites moved by over 0.6 Å, so the lattice has partly rebuilt itself, and the name says only how it began. A cell changed its shape by 6%, which a film's surroundings might not allow. A relaxation stopped early, with forces of up to 0.42 eV/Å and pressures of up to 0.1 GPa.", "r²SCAN": 264.0, "PBEsol": 246.0, "LDA": 243.0}], "agreement": {"margin": 2.0, "all methods": {"on_each_member's_sign": {"agree": 3, "disagree": 0}, "on_each_pair's_order": {"agree": 3, "disagree": 0}}, "PBEsol against r²SCAN": {"on_each_member's_sign": {"agree": 3, "disagree": 0}, "on_each_pair's_order": {"agree": 3, "disagree": 0}, "mean_difference": -13.3, "mean_absolute_difference_as_percent_of_the_mean_size": 6.5, "mean_absolute_difference_in_changes_between_members_as_percent_of_their_mean_size": 8.6}, "LDA against r²SCAN": {"on_each_member's_sign": {"agree": 3, "disagree": 0}, "on_each_pair's_order": {"agree": 3, "disagree": 0}, "mean_difference": -15.7, "mean_absolute_difference_as_percent_of_the_mean_size": 7.7, "mean_absolute_difference_in_changes_between_members_as_percent_of_their_mean_size": 9.5}}}]}